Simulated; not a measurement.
{"formula": "Ta4AlC3", "space_group": "P6_3/mmc", "property": "core-level shift in X-ray photoemission", "of": {"line": "Ta 4f", "reference": "tantalum, in space group 229"}, "method": {"name": "r²SCAN without spin–orbit coupling, with a core electron lifted to the Fermi level on one atom in a supercell of 144 atoms, and the valence electrons relaxed (ΔSCF). Our own script subtracts the reference crystal's result", "program": "VASP 6.6.1", "known_error": "In our tests on 43 lines of metals it missed the measured shifts by 0.3 eV on average, and Pd's and Pt's in intermetallics were about 0.6 too high."}, "notes": ["The sites of Ta are numbered as the structure lists them, and a value without a site is the mean over its atoms.", "A positive shift is a higher binding energy than the reference's. The initial-state part is from the level's depth in the ground state, and the screening part is positive where the hole is screened less well than in the reference. Satellites, vibrations and surfaces are left out.", "The level's depth is from the crystal's own cell, and the screening part from two runs of the supercell with the same settings, with the hole and without. There the hole's atom is a species of its own, and the others may have softer PAW files.", "The reference was calculated at its measured structure."], "caution": "The crystal's structure or ground state is in some doubt; see the notes after the results.", "structure": {"cell": {"a": 3.125, "c": 24.168}, "sites": [["Ta", "4e", 0, 0, 0.1574], ["Ta", "4f", "1/3", "2/3", 0.0553], ["Al", "2c", "1/3", "2/3", 0.25], ["C", "2a", 0, 0, 0], ["C", "4f", "1/3", "2/3", 0.6079]], "relaxed_in": "r²SCAN", "starting_structure": "a measured one from the Crystallography Open Database"}, "values": {"binding_energy_from_the_fermi_level_eV": 23.41, "binding_energy_shift_eV": 1.81, "initial_state_part_eV": 1.67, "screening_part_eV": 0.14, "binding_energy_from_the_fermi_level_by_site_eV": {"Ta1": 23.07, "Ta2": 23.75}, "binding_energy_shift_by_site_eV": {"Ta1": 1.47, "Ta2": 2.14}, "initial_state_part_by_site_eV": {"Ta1": 1.39, "Ta2": 1.95}, "screening_part_by_site_eV": {"Ta1": 0.08, "Ta2": 0.19}, "counted_from": "the Fermi level", "reference_counted_from": "the Fermi level"}, "ground_state": {"method": "r²SCAN", "program": "our DFT code", "energy_above_hull_meV_per_atom": 4, "magnetic_order": "none"}, "notes_on_the_results": {"notes": ["The remaining notes are on the crystal's structure and ground state.", "Learned potentials relaxed some other structures of this formula and put them higher, and DFT didn't calculate them, so one may still be lower."]}, "run_times": {"this_property": ["VASP, r²SCAN ground state with its core levels, 2 runs: 19 s (1 atom, 23×23×23 k-mesh) and 3.0 min (16 atoms, 512 k-points) on 16 vCPUs.", "VASP, r²SCAN ΔSCF core-level binding energy from a ground state and a core-hole run, 3 runs: from 5.0 min (27 atoms, 4×4×4 k-mesh) to 79 min (144 atoms, 32 k-points) on 16 vCPUs (Intel Xeon), summing to 2.6 h.", "Together these used 43 vCPU-hours.", "Its runs, timed or not, include those on its reference."]}}